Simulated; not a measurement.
{"formula": "NaCo(CO3)(SO4)", "space_group": "P1", "property": "effective masses", "method": {"name": "r²SCAN+U without spin–orbit coupling or phonons, as the bare bands' conductivity masses, averaged over each edge's carriers at 300 K", "program": "The DFT code and BoltzTraP2 26.3.1"}, "notes": ["A carrier's mass is the harmonic mean over directions.", "The distance to the next band is the least at one k-point, among the states within 0.1 eV of the edge.", "The moments are held in their order, which a real crystal may have lost at 300 K. Another order, even of nearly the same energy, can halve or double a heavy mass.", "Values are capped at 50 mₑ. A heavier mass is only rough, and the interpolation's noise can make it far too light.", "These masses can depend strongly on the U, and with the same U two codes differed by a quarter in one of our tests. Real carriers in such a crystal may hop as small polarons, which are left out.", "The remaining notes are on the crystal's structure and ground state.", "In our tests on oxides, the gap in r²SCAN with a U missed measured ones by 0.5 eV on average, and was about as often too wide as too narrow.", "r²SCAN+U can choose the wrong magnetic order, or give one to a crystal that really has none.", "With a U, an order of the d orbitals can distort a crystal far more than it really does."], "caution": "Some of these results are doubtful; see the notes after them.", "values": {"electron_mass_mₑ": "over 50", "electron_masses_by_direction_mₑ": {"at 13° from the normal to the bc plane": 30, "at 12° from c": "over 50", "normal to the ac plane": "over 50"}, "electron_density_of_states_mass_mₑ": 14, "effective_density_of_conduction_states_at_300_K_per_cm3": 1.3e+21, "distance_to_the_next_conduction_band_of_its_spin_eV": 0.08, "hole_mass_mₑ": 13, "hole_masses_by_direction_mₑ": {"along a": 4.5, "at 3° from c": "over 50", "normal to the ac plane": "over 50"}, "hole_density_of_states_mass_mₑ": 9.8, "effective_density_of_valence_states_at_300_K_per_cm3": 7.7e+20, "distance_to_the_next_valence_band_of_its_spin_eV": 0.25}, "structure": {"cell": {"a": 4.978, "b": 6.392, "c": 9.38, "alpha": 98.38, "beta": 93.41, "gamma": 93.82}, "sites": [["Na", "1a", 0, 0, 0], ["Na", "1a", 0.4643, 0.5781, 0.6292], ["Co", "1a", 0.3847, 0.7002, 0.2014], ["Co", "1a", 0.9633, 0.2715, 0.5], ["C", "1a", 0.5133, 0.7485, 0.9626], ["C", "1a", 0.9063, 0.2765, 0.7491], ["S", "1a", 0.4413, 0.2406, 0.2809], ["S", "1a", 0.9135, 0.7499, 0.4237], ["O", "1a", 0.0412, 0.6651, 0.2909], ["O", "1a", 0.0427, 0.9554, 0.4894], ["O", "1a", 0.1357, 0.3144, 0.6936], ["O", "1a", 0.2647, 0.7037, 0.9874], ["O", "1a", 0.304, 0.0357, 0.215], ["O", "1a", 0.3181, 0.3254, 0.4155], ["O", "1a", 0.4115, 0.3892, 0.1738], ["O", "1a", 0.6012, 0.7694, 0.8446], ["O", "1a", 0.6204, 0.764, 0.3885], ["O", "1a", 0.6726, 0.7786, 0.0824], ["O", "1a", 0.7103, 0.2534, 0.6468], ["O", "1a", 0.7322, 0.2209, 0.3148], ["O", "1a", 0.8785, 0.2599, 0.8755], ["O", "1a", 0.9381, 0.6014, 0.5312]], "relaxed_in": "r²SCAN+U (U = 2.3 eV on Co)", "starting_structure": "a calculated one from the Materials Project"}, "ground_state": {"method": "r²SCAN+U", "program": "dft", "energy_above_hull_meV_per_atom": 82, "magnetic_order": "antiferromagnetic", "kind_of_order_is_decided_in_this_method": false}, "notes_on_the_results": {"notes": ["Electrons: 30.2 mₑ at 13° from the normal to the bc plane, 65 at 12° from c and over 100000 normal to the ac plane, with a harmonic mean of 62. Their density-of-states mass, with all bands and valleys, is 14.1 mₑ. At the edge's own wavevector, the next band of its spin lies 0.17 eV higher. Among the states within 0.1 eV of the edge, that vertical distance falls to about 0.08 eV.", "Holes: 4.45 mₑ along a, 1300 at 3° from c and 55000 normal to the ac plane, with a harmonic mean of 13.3. Their density-of-states mass, with all bands and valleys, is 9.83 mₑ. At the edge's own wavevector, the next band of its spin lies 0.38 eV lower. Among the states within 0.1 eV of the edge, that vertical distance falls to about 0.25 eV.", "The gap of these bands, 1.06 eV, is well under HSE06's, 2.04, but HSE06 can overstate the gaps of such compounds, so either may be the nearer.", "The magnetic cell is twice as large as the crystal's primitive cell. That folds the bands, so the next band can be the same one, brought from another wavevector.", "The remaining notes are on the crystal's structure and ground state.", "The crystal's relaxation began in space group P2_1 with 22 atoms in the primitive cell, and didn't keep that symmetry.", "Started from a learned potential's guess instead, DFT relaxes the crystal into another form, with space group P2_1 and 13.42 Å³ per atom, which is 7 meV per atom lower, and which the energy above the hull doesn't count."], "on_the_method": {"known_error": "We have no test on magnets or on bands as narrow as its electrons' and holes', whose masses depend strongly on the functional and the U, and whose real carriers often hop as small polarons."}}, "run_times": {"this_property": ["r²SCAN+U single point with band energies, 5 runs (44 atoms, 80 k-points, spin-polarised): from 2.1 min (bands at 1 k-point) to 18 min (bands at 320 k-points) on 16 vCPUs (Intel Xeon), summing to 47 min.", "BoltzTraP2, band interpolation and Boltzmann transport (44 atoms, 10 bands, 165 irreducible k-points): 3 s on 4 vCPUs (Intel Xeon).", "Together these used 12 vCPU-hours."]}}